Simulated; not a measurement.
{"formula": "SrNiGe", "space_group": "Pnma", "property": "vacancy", "of": {"defect": "Ni vacancy", "charge": 0}, "method": {"name": "r²SCAN supercell, relaxed in a fixed cell", "program": "dft", "known_error": "In 25 pure metals the vacancy's energy was 0.3 eV from the measured one on average and up to 1.1 eV off; no alloy or metallic compound was checked, and of magnetic compounds only two oxides, whose O vacancies were 0.3 and 0.9 eV too high."}, "notes": ["It is in a supercell of 48 atoms that repeats every 10.1 Å.", "In the compound the chemical potential of Ni is at most its element's, and wherever it is lower, the vacancy costs less by as much."], "values": {"formation_energy_with_its_atom_put_in_its_element_eV": 1.09, "the_same_with_no_atom_moved_eV": 1.21, "element_as": "ferromagnetic fcc Ni (space group Fm-3m)", "change_of_net_moment_muB": 0.0}, "structure": {"cell": {"a": 5.72, "b": 4.142, "c": 11.416}, "sites": [["Sr", "4c", 0.1199, 0.25, 0.1443], ["Ni", "4c", 0.0992, 0.25, 0.4563], ["Ge", "4c", 0.3656, 0.25, 0.8733]], "relaxed_in": "r²SCAN", "starting_structure": "a measured one from the Crystallography Open Database"}, "ground_state": {"method": "r²SCAN", "program": "dft", "energy_above_hull_meV_per_atom": 0, "magnetic_order": "none"}, "notes_on_the_results": {"notes": ["Relaxing moves the nearest atoms: 3 Ge by 0.06 Å inwards on average; 2 Ni by 0.02 Å outwards.", "A learned potential (PET-OMat) gave DFT its first guess, and found no other low minimum by pushing the atoms around this vacancy."]}, "run_times": {"this_property": ["The learned potential PET-OMat, relaxations of a supercell with a vacancy (47 atoms, 1 defect position): 26 s on 16 vCPUs (AMD EPYC).", "r²SCAN relaxation in a fixed cell, 2 runs (16 k-points, 4 steps): 42 s (48 atoms) and 46 s (47 atoms) on 16 vCPUs (AMD EPYC).", "r²SCAN single point, 5 runs: from 15 s (12 atoms, 512 k-points) to 1.8 min (47 atoms, 128 k-points) on 16 vCPUs (AMD EPYC), summing to 4.7 min.", "r²SCAN single point (12 atoms, 64 k-points): 13 s on 4 vCPUs (AMD EPYC).", "Together these used 1.8 vCPU-hours.", "Its runs, timed or not, include those on the perfect crystal, but not any shared ones behind its element's energy."]}}